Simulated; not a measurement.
{"formula": "YIn2GaBr6", "space_group": "R3", "property": "orbital make-up of the electronic states", "method": {"name": "r²SCAN+rVV10, with Löwdin's projections of the states", "program": "our DFT code", "known_error": "In our tests on 61 crystals, our DFT code and VASP agreed within 0.05 eV on a centre and 1 point on a share nine times in ten, but another choice of orbitals often changes a share by 10 to 60% of itself, and typically moves a centre by 0.1 eV, or by 0.3 for an early metal's d and 0.7 for a metal's p."}, "notes": ["Our DFT code projects the states on free atoms' orbitals, made orthogonal by Löwdin's method, and our own script averages over energy, so counts and shares are approximate.", "A shell's centre is the mean energy of the middle 80% of its filled states, over all its element's atoms, and its marks are the means around their 10% and 90% points. Its count includes its share of the bonds, so a formally empty shell has one too.", "Energies are from the valence-band top, and states are counted down to −17 eV. A shell may have gaps between its marks, so its centre is a mean and needn't be a level. Weight in a distant band can pull a mark far out, and the centre too.", "The shares of the highest filled and the lowest empty state are means over any states that are degenerate with them. Those within 0.3 eV can differ, since a flatter band nearby can outweigh that state.", "The rest of the states lies in shells that aren't named, such as most elements' outer s, or in no orbital, as between the atoms. Most metals' empty p shells aren't projected on, so their neighbours' counts and shares take in part of that weight.", "The d shell of Y is wide enough to take in part of the neighbours' states, so its weight in the filled states can be too high.", "These states are calculated without spin–orbit coupling, which would split Br 4p and In 5p.", "The remaining notes are on the crystal's structure and ground state.", "The gap of a halide in r²SCAN+rVV10 is typically 25 to 35% too narrow, by our tests."], "caution": "The crystal's structure or ground state is in some doubt; see the notes after the results.", "values": {"filled_shells": {"Y 4d": {"electrons_per_atom": 1.7, "centre_eV": null, "lower_mark_eV": null, "upper_mark_eV": -1.2}, "In 5s": {"electrons_per_atom": 2.0, "centre_eV": -2.31, "lower_mark_eV": -4.3, "upper_mark_eV": -0.4}, "In 5p": {"electrons_per_atom": 0.8, "centre_eV": null, "lower_mark_eV": null, "upper_mark_eV": -1.6}, "Ga 4s": {"electrons_per_atom": 1.9, "centre_eV": -3.03, "lower_mark_eV": -5.1, "upper_mark_eV": -0.3}, "Ga 4p": {"electrons_per_atom": 0.9, "centre_eV": null, "lower_mark_eV": null, "upper_mark_eV": -2.0}, "Br 4p": {"electrons_per_atom": 5.4, "centre_eV": -2.38, "lower_mark_eV": -3.8, "upper_mark_eV": -1.1}}, "shares_within_0.3_eV_of_the_valence_band_top_percent": {"Br 4p": 55, "Ga 4s": 22, "In 5s": 19, "Y 4d": 2, "In 5p": 1, "the rest": 2}, "shares_within_0.3_eV_of_the_conduction_band_bottom_percent": {"In 5p": 37, "Ga 4p": 25, "Y 4d": 23, "Br 4p": 6, "In 5s": 1, "the rest": 8}, "shares_of_the_highest_filled_state_percent": {"Br 4p": 56, "Ga 4s": 24, "In 5s": 18, "the rest": 2}, "shares_of_the_lowest_empty_state_percent": {"In 5p": 42, "Ga 4p": 24, "Y 4d": 15, "Br 4p": 8, "In 5s": 2, "the rest": 9}}, "structure": {"cell": {"a": 8.076, "c": 18.182}, "sites": [["Y", "3a", 0, 0, 0], ["In", "3a", 0, 0, 0.2306], ["In", "3a", 0, 0, 0.7131], ["Ga", "3a", 0, 0, 0.4888], ["Br", "9b", 0.0475, 0.6356, 0.7626], ["Br", "9b", 0.0795, 0.3443, 0.5878]], "relaxed_in": "r²SCAN+rVV10", "starting_structure": "a calculated one from the Alexandria database"}, "ground_state": {"method": "r²SCAN+rVV10", "program": "our DFT code", "energy_above_hull_meV_per_atom": 79, "magnetic_order": "none"}, "notes_on_the_results": {"notes": ["Part of Y 4d lies far down, among the s bands, which pull its lower mark down to −13.5 eV, and can pull its centre too, which comes out at −3.80 eV, so neither is given as a value.", "Part of In 5p lies far down, among the s bands, which pull its lower mark down to −14.6 eV, and can pull its centre too, which comes out at −4.20 eV, so neither is given as a value.", "Part of Ga 4p lies far down, among the s bands, which pull its lower mark down to −14.5 eV, and can pull its centre too, which comes out at −4.85 eV, so neither is given as a value.", "The remaining notes are on the crystal's structure and ground state.", "The crystal's relaxation moved far from the starting structure."]}, "run_times": {"this_property": ["Our DFT code, r²SCAN+rVV10 single point with density of states (10 atoms, 4×4×4 k-mesh, 9×9×9 k-mesh for the density of states): 65 s on 16 vCPUs (Intel Xeon)."]}}